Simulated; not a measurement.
{"formula": "Ba2TbNbO6", "space_group": "I4/m", "property": "electric field gradients and quadrupole couplings", "method": {"name": "r²SCAN", "program": "our DFT code", "known_error": "In our tests on 74 crystals, 83 quadrupole couplings of various elements lay typically 10% from the measured ones, and within 25% four times in five, though small ones can be far off."}, "notes": ["The gradients are for atoms at rest. Vzz is the tensor's principal value of largest size. A coupling is the size of eQVzz/h, for the isotope's tabulated quadrupole moment Q (Stone, IAEA, INDC(NDS)-0833, 2021). A site's number counts its element's sites in the structure's order.", "Any hyperfine field from the 4f moments of Tb is left out.", "The remaining notes are on the crystal's structure and ground state.", "Tb is calculated as trivalent, with its 4f electrons held in the core, so their moment and levels are left out. Its PAW file is pslibrary's, regenerated with an added f projector that was set by agreement with VASP.", "Tb's filled 4f level can really lie above the anions' bands, and narrow the gap greatly.", "The gap in r²SCAN is usually too narrow, unless a real 4f level lies inside it."], "structure": {"cell": {"a": 5.975, "c": 8.518}, "sites": [["Ba", "4d", 0, 0.5, 0.25], ["Tb", "2a", 0, 0, 0], ["Nb", "2b", 0, 0, 0.5], ["O", "4e", 0, 0, 0.2651], ["O", "8h", 0.2343, 0.2967, 0]], "relaxed_in": "r²SCAN", "starting_structure": "a measured one from the Crystallography Open Database"}, "values": {"sites": {"Ba": {"Vzz_1e21_V_per_m2": -4.42, "asymmetry": 0.0, "isotope": "137Ba", "quadrupole_coupling_size_MHz": 25.2, "highest_NQR_line_MHz": 12.6}, "Tb": {"Vzz_1e21_V_per_m2": null}, "Nb": {"Vzz_1e21_V_per_m2": 0.198, "asymmetry": 0.0, "Vzz_axis": "along c (towards a neighbouring O)", "isotope": "93Nb", "quadrupole_coupling_size_MHz": 1.53, "highest_NQR_line_MHz": 0.255}, "O1": {"Vzz_1e21_V_per_m2": -1.17, "asymmetry": 0.0, "isotope": "17O", "quadrupole_coupling_size_MHz": 0.723, "highest_NQR_line_MHz": 0.217}, "O2": {"Vzz_1e21_V_per_m2": -0.98, "asymmetry": 0.28, "isotope": "17O", "quadrupole_coupling_size_MHz": 0.607, "highest_NQR_line_MHz": 0.179}}}, "ground_state": {"method": "r²SCAN", "program": "our DFT code", "energy_above_hull_meV_per_atom": 0, "magnetic_order_without_4f_moments": "none"}, "notes_on_the_results": {"notes": ["In 10²¹ V/m², Vzz comes out as +0.01 (asymmetry 0.00) at Tb. That isn't given as a value, since the 4f electrons are frozen as a round shell, which leaves out their own gradient.", "By Löwdin's projections, Nb's d orbitals hold 3.04 electrons, and dxy + dx²−y² − (dxz + dyz)/2 − dz² is 0.00, with z along the axis of Vzz. These counts move charge from anions to cations, so they compare only between sites with like neighbours, and to about 0.03 electron. A positive imbalance makes Vzz more positive, but uneven p orbitals, which aren't counted, often outweigh it."]}, "run_times": {"this_property": ["Our DFT code, r²SCAN single point with electric field gradients (10 atoms, 245 k-points): 12 s on 4 vCPUs (AMD EPYC).", "Our DFT code, r²SCAN single point (10 atoms, 245 k-points): 10 s on 4 vCPUs (AMD EPYC).", "Together these used 88 vCPU-seconds."]}}